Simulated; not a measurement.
{"formula": "Mg2In6Ga", "space_group": "C2/m", "property": "Bader charges", "method": {"name": "r²SCAN, with Bader's analysis of the density", "program": "our DFT code", "known_error": "In our tests on over 100 crystals, our DFT code's and VASP's mean charges of an element differed by 0.01 e in the median, and by about 0.3 e at most, in perchlorates, where our DFT code's match a calculation with all the electrons."}, "notes": ["Sites are numbered by element in the order of the structure's list, and are given only where an element's atoms differ by 0.05 e or more.", "A Bader charge is not an oxidation state: in a salt it's usually smaller, and in an alloy it also counts how the atoms share the space.", "Our own script averages the atoms' charges, and gives any maximum of the density on a bond between two like atoms of a non-metal or metalloid to those atoms.", "Electrons between the atoms, as in an electride, count as an atom's unless the density has a maximum there."], "caution": "The crystal's structure or ground state is in some doubt; see the notes after the results.", "values": {"mean_charges_e": {"Mg": 1.41, "In": -0.31, "Ga": -0.96}, "charges_of_unlike_sites_e": {"In1": -0.18, "In2": -0.21, "In3": -0.55}, "mean_basin_volumes_Å3": {"Mg": 8.7, "In": 28.9, "Ga": 28.3}}, "structure": {"cell": {"a": 16.215, "b": 3.173, "c": 9.98, "beta": 121.41}, "sites": [["Mg", "4i", 0.3587, 0, 0.7262], ["In", "4i", 0.025, 0, 0.7007], ["In", "4i", 0.1907, 0, 0.0513], ["In", "4i", 0.3425, 0, 0.4078], ["Ga", "2a", 0, 0, 0]], "relaxed_in": "r²SCAN", "starting_structure": "a calculated one from the Alexandria database"}, "ground_state": {"method": "r²SCAN", "program": "our DFT code", "energy_above_hull_meV_per_atom": 62, "magnetic_order": "none"}, "notes_on_the_results": {"notes": ["The remaining notes are on the crystal's structure and ground state.", "Another structure of this formula, one from Alexandria in space group P-1, lies 13 meV per atom below the crystal."]}, "run_times": {"this_property": ["Our DFT code, r²SCAN single point with Bader charges (9 atoms, 432 k-points): 13 s on 16 vCPUs (AMD EPYC)."]}}